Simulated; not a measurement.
{"formula": "Y2Pd2Ag3", "space_group": "C2/m", "property": "plasma frequency and Fermi velocity", "method": {"name": "r²SCAN", "program": "The DFT code and BoltzTraP2 26.3.1", "known_error": "In our tests on 28 metals, its plasma frequencies missed the measured ones by 13% in the median and were mostly too high, most of all in the magnets Fe and FeSn, at 1.7 and 2.6 times the measured."}, "notes": ["BoltzTraP2 interpolated the bands from 3128 irreducible k-points. The sums over the Fermi surface are at 300 K, without spin–orbit coupling. The plasma frequency is Drude's, unscreened. All electrons are taken to have one mean free path λ, which isn't calculated. Correlations that make electrons heavier are left out."], "values": {"plasma_frequency_eV": 4.17, "rms_fermi_velocity_1e5_m_per_s": 5.61, "resistivity_times_mean_free_path_1e-16_ohm_m2": 17.3, "lowest_plasma_frequency_eV": 3.3, "highest_plasma_frequency_eV": 4.7, "resistivity_times_mean_free_path_along_best_axis_1e-16_ohm_m2": 14.2, "resistivity_times_mean_free_path_along_worst_axis_1e-16_ohm_m2": 25.0}, "structure": {"cell": {"a": 9.858, "b": 4.063, "c": 7.111, "beta": 95.86}, "sites": [["Y", "4i", 0.3826, 0, 0.6679], ["Pd", "4i", 0.0965, 0, 0.6451], ["Ag", "2a", 0, 0, 0], ["Ag", "4i", 0.3065, 0, 0.1155]], "relaxed_in": "r²SCAN", "starting_structure": "a calculated one from the Alexandria database"}, "ground_state": {"method": "r²SCAN", "program": "dft", "energy_above_hull_meV_per_atom": 30, "magnetic_order": "none"}, "notes_on_the_results": {"notes": ["The plasma frequency is 4.70 eV along b, 4.38 at 23° from c and 3.30 at 9° from [101], with a root mean square of 4.17. On their own k-mesh, these sums have 0.43 states per eV and atom at the Fermi level.", "The resistivity times λ is 14.2 × 10⁻¹⁶ Ω m² along b, 15.8 at 23° from c and 25.0 at 9° from [101], with a harmonic mean of 17.3."]}, "run_times": {"this_property": ["r²SCAN single point with band energies, 9 runs (7 atoms, 320 k-points): from 8 s (bands at 164 k-points) to 22 s (bands at 1,042 k-points) on 16 vCPUs (AMD EPYC), summing to 2.2 min.", "BoltzTraP2, band interpolation and Boltzmann transport, 4 runs (7 atoms, 5 bands): from 4 s (164 irreducible k-points) to 58 s (3,128 irreducible k-points) on 4 vCPUs (AMD EPYC), summing to 75 s.", "Together these used 41 vCPU-minutes."]}}